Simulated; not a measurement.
{"formula": "CsMgZn3As2P", "space_group": "Pmm2", "property": "refractive index and optical absorption", "method": {"name": "r²SCAN by independent particles, moved to HSE06's gap, without excitons, local fields, phonons or spin–orbit coupling", "program": "dft", "known_error": "In our tests on 54 crystals with direct gaps over 1.2 eV, it missed the refractive index measured below the gap by 3% on average, while Abbe numbers were about a quarter too high, and absorption near the edge was often only half the measured."}, "caution": "Some of these results are doubtful; see the notes after them.", "structure": {"cell": {"a": 4.153, "b": 4.245, "c": 10.622}, "sites": [["Cs", "1a", 0, 0, 0], ["Mg", "1c", 0.5, 0, 0.3582], ["Zn", "1b", 0, 0.5, 0.3514], ["Zn", "1b", 0, 0.5, 0.6513], ["Zn", "1c", 0.5, 0, 0.6521], ["As", "1d", 0.5, 0.5, 0.2234], ["As", "1d", 0.5, 0.5, 0.7781], ["P", "1a", 0, 0, 0.5067]], "relaxed_in": "r²SCAN", "starting_structure": "a calculated one from the Open Quantum Materials Database"}, "values": {"refractive_index_at_long_wavelengths": 2.94, "electronic_permittivity": 8.62, "refractive_index_at_589_nm": 3.36, "refractive_index_at_589_nm_by_polarisation": {"along a": 3.38, "along b": 3.46, "along c": 3.23}, "birefringence_at_long_wavelengths": 0.108, "birefringence_at_589_nm": 0.229, "abbe_number": null, "onset_of_direct_absorption_at_1_per_μm_eV": 1.99, "onset_above_band_gap_eV": 1.04, "onset_of_direct_absorption_at_10_per_μm_eV": 2.84, "direct_absorption_at_589_nm_per_μm": 2.0, "efficiency_of_an_ideal_solar_cell_0.5_μm_thick_by_direct_absorption_percent": 15.0}, "ground_state": {"method": "r²SCAN", "program": "dft", "energy_above_hull_meV_per_atom": 6, "magnetic_order": "none"}, "notes_on_the_results": {"notes": ["Every transition is moved up by 0.41 eV, which makes the least direct gap 0.95 eV, as in HSE06. That is also its band gap.", "The transition across r²SCAN's least direct gap, at Γ, is weak: its Kane energy 2|p|²/m is 0.10 eV, as a mean over polarisations (0.20 along a, 0.11 along b and 0.00 along c). That is summed over the 2 transitions within about 0.03 eV of the lowest. The first transition at that point whose mean Kane energy is 1 eV or more lies 1.33 eV higher.", "Direct absorption that is under 1 per μm, but can still matter in a thick piece, begins at the least direct gap of 0.95 eV.", "Some polarisation reaches 1 per μm at 1.83 eV, and at 2.06 eV all of them do, a spread of 0.23 eV. By axis, it is first reached at 2.06 eV along a, 1.83 eV along b and 2.00 eV along c.", "Up to 8 eV, the mean ε₂, smoothed by 0.1 eV, has a peak of 18 at 4.1 eV.", "Light of 589 nm lies above the direct gap, so the index there is the real part of a complex one, which we haven't tested and which can change fast with the wavelength. The mean index rises by 0.3614 from 656 to 486 nm, for an Abbe number of 6.5, which doesn't count, since the crystal absorbs at or near those wavelengths.", "Sunlight (AM1.5G) offers 50.7 mA/cm² above the band gap of 0.95 eV, of which a film 500 nm thick on a mirror, with no reflection at its front, absorbs 25.2. With only the radiative loss of a perfect absorber with that gap, a film's efficiency would be 15.0%.", "Spin–orbit coupling, which is left out, narrows the band gap by 0.06 eV, and may move the onsets by as much.", "The onsets share the error of HSE06's gap. In our tests on 27 semiconductors to which it gave under 1 eV, HSE06 missed the measured gap by 0.2 eV on average.", "The remaining notes are on the crystal's structure and ground state.", "At its size, the gap in r²SCAN is typically 20 to 40% too narrow, by our tests, and can be under half the real one."]}, "run_times": {"this_property": ["HSE06 single point (8 atoms, 96 k-points): 28 s on 16 vCPUs (Intel Xeon).", "r²SCAN single point with independent-particle optics (8 atoms, 196 k-points, 98-point k-mesh for the optics, 81 bands, k·p interpolation between the k-points): 86 s on 4 vCPUs (Intel Xeon).", "r²SCAN single point with independent-particle optics (8 atoms, 196 k-points, 1 k-point for the optics, 13 empty bands): 51 s on 4 vCPUs (Intel Xeon).", "Together these used 17 vCPU-minutes."]}}